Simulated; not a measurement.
{"material": "YGa on β-Ga₂O₃(010)", "family": "contacts to zinc oxide and gallium oxide", "design": {"semiconductor": "beta-Ga2O3", "face": "(010)", "contact": "YGa"}, "name": "YGa on β-Ga₂O₃(010)", "semiconductor": "beta-Ga2O3", "semiconductor_face": "(010)", "contact": "YGa", "contact_structure": "relaxed from COD 2310244", "contact_space_group": "Cmcm", "spin": "none, so any magnetic order is left out", "terminating_element": null, "segregated_element": null, "method": "Periodic cells of alternating semiconductor and contact, each with two interfaces and its own orientation of the contact, which takes the strain. The learned potential PET-MAD chose each cell's endings and arrangement. The DFT code then relaxed all but the semiconductor's middle in r²SCAN (PAW, 480 eV). A barrier joins r²SCAN's Fermi level to the bulk's HSE06 band edges through the electrostatic potential in that middle. It and the interface energy are means of the cell's two interfaces. The interface energy is against the bulk semiconductor and the strained contact, whose strain energy is the learned potential's, at the chemical potentials given, which are in the middle of any range that is left free, and against the pure element for any added atoms. That with no reservoir has each cell at the potentials that favour it least, of those that the two crystals allow. A relaxation has settled once its forces are under 0.12 eV/Å and the next step promises under 0.03 eV, or once they are under 0.35 eV/Å and two steps have gained under 0.03 eV.", "check_against_measurements": {"summary": "This method failed its comparison with measurements on such contacts. Against published electron barriers of 28 contacts on ZnO and β-Ga₂O₃, it was 0.57 eV off (root mean square), and 0.28 eV too low on average. The difference between two contacts was 0.75 eV off, which is worse than the 0.25 eV of predicting none, as it makes barriers vary with the metal far more than measured ones do. Compounds and interface energies are unchecked. That comparison came before the search was made to favour stoichiometric faces, and a rerun of most of its cases was still worse than predicting none. The calculated gaps of ZnO and β-Ga₂O₃ are only 2.50 and 4.19 eV, against a measured 3.35 (as quoted in Allen's thesis, University of Canterbury, 2008) and 4.88 (as quoted by Mock et al., Physical Review B 96, 245205, 2017), so hole barriers are probably too low. So these values are this method's, and aren't known to be a real contact's.", "properties": {}}, "notes": ["every interface is clean and at 0 K; the search lets the outer 3 to 4 Å of each crystal mix, which for a reactive metal can take up most or all of the contact, as that may be only 11 Å thick", "the search is short and can miss the lowest arrangement, and the barriers have no image lowering or band bending", "the k-mesh is shifted to leave out the zone's centre, so states at a band's very edge aren't sampled; a negative barrier means that the Fermi level lies in the band, and its size is rough", "in choosing the cells, any more or less O than a stoichiometric face has was priced at whichever end of the semiconductor's range of chemical potentials favours it least"], "caution": "Some of these results are doubtful; see the notes after them.", "electron_barrier_eV": 0.07, "hole_barrier_eV": 4.12, "hse06_band_gap_eV": 4.19, "interface_energy_J_per_m2": -1.31, "interface_energy_with_no_reservoir_J_per_m2": -0.79, "values_are": "means over the cells", "cells_without_a_result": 0, "barrier_standard_error_eV": 0.24, "barrier_standard_error_is": "from the difference between a cell's two interfaces", "chemical_potentials_against_the_elements_eV": {"Ga": -0.78, "O": -2.96, "Y": -0.78}, "cells": [{"contact_face": "(111)", "contact_strains_percent": [6.0, -2.4], "area_angstrom2": 69.1, "formula": "Ga81O97Y22", "electron_barrier_eV": 0.06, "hole_barrier_eV": 4.12, "interface_energy_J_per_m2": -1.48, "rough_electron_barriers_at_the_semiconductors_upper_and_lower_faces_from_the_field_in_its_middle_eV": [0.44, -0.32], "depth_of_the_deepest_atom_whose_bonding_differs_from_the_bulks_angstrom": 4.6, "k_mesh": [6, 2, 1], "largest_force_eV_per_angstrom": 0.094, "relaxation_settled": true, "thickest_mixed_layer_angstrom": 2.8, "contact_atoms": 40, "contact_atoms_over_3.6_angstrom_from_the_semiconductors": 17, "structure_from_the_learned_potential": {"lattice_angstrom": [[5.808, 0.0, 0.0], [2.884, 11.902, 0.0], [-1.015, 1.056, 38.638]], "species": ["Ga", "Ga", "Y", "Y", "Ga", "Ga", "Ga", "O", "O", "Y", "Ga", "Y", "Y", "O", "O", "Y", "Y", "O", "O", "Ga", "O", "Ga", "O", "O", "Ga", "O", "O", "O", "Ga", "O", "Ga", "Ga", "O", "O", "Ga", "O", "O", "Ga", "Ga", "O", "O", "Ga", "Ga", "Ga", "Ga", "Ga", "O", "O", "O", "O", "O", "O", "Ga", "Ga", "Ga", "Ga", "O", "O", "O", "O", "O", "O", "Ga", "Ga", "Ga", "Ga", "O", "O", "O", "O", "O", "O", "Ga", "Ga", "Ga", "Ga", "O", "O", "O", "O", "O", "O", "Ga", "Ga", "Ga", "Ga", "O", "O", "O", "O", "O", "O", "Ga", "Ga", "Ga", "Ga", "O", "O", "O", "O", "O", "O", "Ga", "Ga", "Ga", "Ga", "O", "O", "O", "O", "O", "O", "Ga", "Ga", "Ga", "Ga", "O", "O", "O", "O", "O", "O", "Ga", "Ga", "Ga", "Ga", "O", "O", "O", "O", "O", "O", "Ga", "Ga", "O", "Ga", "O", "Ga", "O", "O", "O", "O", "Ga", "Ga", "O", "O", "O", "O", "O", "O", "Ga", "Ga", "O", "Ga", "O", "Ga", "Ga", "O", "Ga", "O", "O", "O", "O", "Y", "O", "O", "O", "O", "Ga", "Y", "Ga", "O", "Y", "Y", "Ga", "Y", "Ga", "Ga", "Ga", "Ga", "Ga", "Ga", "Y", "Y", "Y", "Y", "Ga", "Ga", "Ga", "Ga", "Y", "Y", "Y", "Y", "Ga", "Ga", "Ga", "Ga", "Y", "Y"], "cartesian_positions_angstrom": [[6.629, 9.643, -15.364], [2.013, 3.766, -15.258], [4.961, 3.173, -14.93], [3.774, 8.996, -14.971], [5.159, 6.232, -13.91], [2.809, 5.92, -13.882], [5.7, 10.929, -13.448], [4.545, 2.012, -13.2], [3.132, 9.692, -12.967], [5.621, 0.099, -12.918], [6.79, 4.607, -12.937], [7.08, 8.146, -12.528], [2.842, 2.014, -11.821], [1.254, 0.267, -11.223], [2.69, 7.692, -11.006], [3.942, 9.412, -10.933], [4.044, 5.99, -11.019], [4.203, 0.589, -10.842], [5.494, 7.807, -10.83], [6.699, 10.642, -10.811], [4.031, 3.684, -10.637], [5.959, 3.248, -10.6], [5.417, 10.466, -9.473], [2.515, 10.485, -9.398], [4.007, 11.842, -9.375], [5.74, 5.645, -9.283], [2.638, 2.018, -9.078], [2.861, 5.737, -9.15], [4.204, 1.046, -9.027], [5.881, 1.798, -9.023], [6.008, 7.471, -9.083], [3.053, 3.898, -8.921], [7.361, 8.129, -7.992], [4.655, 7.818, -7.762], [3.019, 6.935, -7.767], [4.184, 0.036, -7.51], [1.362, 0.075, -7.546], [7.46, 10.084, -7.626], [5.789, 4.854, -7.625], [1.564, 3.876, -7.566], [4.247, 3.867, -7.481], [1.298, 1.958, -7.455], [4.389, 10.839, -6.116], [4.324, 1.128, -6.017], [2.968, 4.096, -5.997], [5.656, 7.841, -6.03], [2.787, 9.897, -6.124], [5.893, 2.051, -6.003], [5.957, 9.774, -6.207], [2.736, 2.088, -6.048], [2.884, 6.05, -6.149], [5.888, 5.93, -6.124], [5.802, 4.873, -4.557], [2.89, 7.029, -4.557], [7.328, 10.013, -4.557], [1.364, 1.888, -4.557], [4.192, 3.996, -4.557], [4.5, 7.906, -4.557], [1.58, 3.888, -4.557], [7.111, 8.013, -4.557], [4.309, 0.045, -4.557], [4.382, 11.857, -4.557], [4.339, 10.824, -3.038], [4.352, 1.078, -3.038], [2.982, 4.062, -3.038], [5.709, 7.839, -3.038], [2.729, 9.947, -3.038], [5.962, 1.955, -3.038], [5.926, 9.839, -3.038], [2.766, 2.062, -3.038], [2.847, 5.996, -3.038], [5.844, 5.906, -3.038], [5.802, 4.873, -1.519], [2.89, 7.029, -1.519], [7.328, 10.013, -1.519], [1.364, 1.888, -1.519], [4.192, 3.996, -1.519], [4.5, 7.906, -1.519], [1.58, 3.888, -1.519], [7.111, 8.013, -1.519], [4.309, 0.045, -1.519], [4.382, 11.857, -1.519], [4.339, 10.824, 0.0], [4.352, 1.078, 0.0], [2.982, 4.062, 0.0], [5.709, 7.839, 0.0], [2.729, 9.947, 0.0], [5.962, 1.955, 0.0], [5.926, 9.839, 0.0], [2.766, 2.062, 0.0], [2.847, 5.996, 0.0], [5.844, 5.906, 0.0], [5.802, 4.873, 1.519], [2.89, 7.029, 1.519], [7.328, 10.013, 1.519], [1.364, 1.888, 1.519], [4.192, 3.996, 1.519], [4.5, 7.906, 1.519], [1.58, 3.888, 1.519], [7.111, 8.013, 1.519], [4.309, 0.045, 1.519], [4.382, 11.857, 1.519], [4.339, 10.824, 3.038], [4.352, 1.078, 3.038], [2.982, 4.062, 3.038], [5.709, 7.839, 3.038], [2.729, 9.947, 3.038], [5.962, 1.955, 3.038], [5.926, 9.839, 3.038], [2.766, 2.062, 3.038], [2.847, 5.996, 3.038], [5.844, 5.906, 3.038], [5.802, 4.873, 4.557], [2.89, 7.029, 4.557], [7.328, 10.013, 4.557], [1.364, 1.888, 4.557], [4.192, 3.996, 4.557], [4.5, 7.906, 4.557], [1.58, 3.888, 4.557], [7.111, 8.013, 4.557], [4.309, 0.045, 4.557], [4.382, 11.857, 4.557], [4.347, 10.824, 6.074], [4.358, 1.068, 6.085], [2.982, 4.074, 6.039], [5.701, 7.837, 6.05], [2.741, 9.934, 6.087], [5.967, 1.949, 6.094], [5.931, 9.835, 6.103], [2.773, 2.058, 6.104], [2.831, 6.01, 6.099], [5.862, 5.915, 6.085], [7.336, 10.024, 7.564], [1.392, 1.858, 7.574], [4.209, 4.013, 7.538], [5.816, 4.883, 7.597], [4.478, 7.911, 7.585], [2.865, 7.031, 7.623], [1.586, 3.882, 7.626], [7.103, 8.046, 7.65], [4.388, 11.822, 7.627], [4.316, 0.04, 7.637], [3.021, 4.067, 9.031], [5.658, 7.836, 9.074], [5.942, 5.946, 9.133], [6.028, 1.886, 9.118], [2.811, 2.037, 9.141], [5.847, 9.827, 9.169], [2.863, 6.016, 9.178], [2.68, 9.96, 9.183], [4.392, 1.074, 9.17], [4.278, 10.858, 9.184], [4.421, 3.963, 10.325], [7.155, 10.038, 10.549], [4.452, 7.928, 10.606], [6.007, 4.83, 10.599], [1.409, 1.88, 10.61], [1.758, 3.872, 10.653], [2.853, 7.041, 10.714], [7.125, 8.074, 10.755], [4.396, 0.024, 10.733], [4.474, 11.828, 10.737], [5.752, 2.189, 11.981], [3.536, 4.046, 12.214], [5.62, 5.508, 12.306], [2.698, 1.914, 12.27], [2.844, 6.14, 12.358], [6.392, 9.994, 12.436], [4.383, 0.92, 12.386], [5.558, 7.814, 12.43], [4.709, 11.125, 12.513], [3.629, 8.627, 13.473], [1.013, 1.901, 13.817], [8.088, 10.178, 14.122], [6.247, 4.898, 14.148], [3.068, 6.767, 14.446], [4.07, 1.132, 15.046], [4.135, 3.841, 15.198], [4.982, 11.713, 15.699], [6.106, 7.01, 15.498], [2.493, 8.622, 16.892], [4.574, 2.594, 17.296], [1.577, 3.454, 16.916], [5.402, 9.214, 17.139], [2.674, 11.68, 17.602], [4.276, 5.695, 17.724], [1.377, 6.443, 17.819], [2.764, 0.758, 18.022], [5.665, 7.641, 19.616], [1.274, 1.829, 19.78], [4.176, 2.535, 20.144], [2.767, 8.516, 19.874], [5.687, 10.918, 20.415], [1.384, 4.923, 20.425], [4.295, 5.626, 20.742], [2.766, 11.644, 20.689], [2.88, 6.973, 22.408], [4.252, 0.845, 22.608], [1.325, 1.71, 22.8], [5.829, 7.797, 22.513]]}, "structure_relaxed_in_r2scan": {"lattice_angstrom": [[5.808, 0.0, 0.0], [2.884, 11.902, 0.0], [-0.374, 0.978, 38.626]], "species": ["Ga", "Ga", "Y", "Y", "Ga", "Ga", "Ga", "O", "O", "Y", "Ga", "Y", "Y", "O", "O", "Y", "Y", "O", "O", "Ga", "O", "Ga", "O", "O", "Ga", "O", "O", "O", "Ga", "O", "Ga", "Ga", "O", "O", "Ga", "O", "O", "Ga", "Ga", "O", "O", "Ga", "Ga", "Ga", "Ga", "Ga", "O", "O", "O", "O", "O", "O", "Ga", "Ga", "Ga", "Ga", "O", "O", "O", "O", "O", "O", "Ga", "Ga", "Ga", "Ga", "O", "O", "O", "O", "O", "O", "Ga", "Ga", "Ga", "Ga", "O", "O", "O", "O", "O", "O", "Ga", "Ga", "Ga", "Ga", "O", "O", "O", "O", "O", "O", "Ga", "Ga", "Ga", "Ga", "O", "O", "O", "O", "O", "O", "Ga", "Ga", "Ga", "Ga", "O", "O", "O", "O", "O", "O", "Ga", "Ga", "Ga", "Ga", "O", "O", "O", "O", "O", "O", "Ga", "Ga", "Ga", "Ga", "O", "O", "O", "O", "O", "O", "Ga", "Ga", "O", "Ga", "O", "Ga", "O", "O", "O", "O", "Ga", "Ga", "O", "O", "O", "O", "O", "O", "Ga", "Ga", "O", "Ga", "O", "Ga", "Ga", "O", "Ga", "O", "O", "O", "O", "Y", "O", "O", "O", "O", "Ga", "Y", "Ga", "O", "Y", "Y", "Ga", "Y", "Ga", "Ga", "Ga", "Ga", "Ga", "Ga", "Y", "Y", "Y", "Y", "Ga", "Ga", "Ga", "Ga", "Y", "Y", "Y", "Y", "Ga", "Ga", "Ga", "Ga", "Y", "Y"], "cartesian_positions_angstrom": [[6.155, 9.731, -15.481], [1.319, 3.891, -15.391], [4.25, 3.27, -14.899], [3.291, 9.43, -15.199], [4.374, 6.916, -14.027], [2.451, 5.582, -13.791], [5.454, 11.416, -13.863], [4.263, 2.197, -12.994], [2.915, 9.819, -13.077], [5.348, 0.153, -12.772], [5.967, 5.195, -13.38], [7.057, 8.196, -12.538], [2.527, 1.886, -11.572], [1.158, -0.05, -11.135], [2.669, 7.751, -11.046], [3.926, 9.477, -11.107], [4.008, 6.024, -11.026], [4.072, 0.476, -10.767], [5.45, 7.843, -10.868], [6.788, 10.46, -10.638], [3.742, 3.755, -10.764], [5.53, 3.226, -11.835], [5.428, 10.237, -9.361], [2.546, 10.34, -9.247], [3.984, 11.646, -9.247], [5.661, 5.796, -9.236], [2.736, 2.054, -9.035], [2.814, 5.78, -9.128], [4.317, 1.112, -9.04], [6.044, 1.594, -9.027], [5.847, 7.628, -9.069], [3.07, 3.943, -8.963], [7.207, 8.092, -7.84], [4.541, 7.88, -7.678], [2.936, 6.95, -7.749], [4.223, 0.047, -7.523], [1.504, 0.042, -7.476], [7.396, 10.074, -7.588], [5.806, 4.879, -7.682], [1.569, 3.884, -7.568], [4.26, 3.888, -7.503], [1.332, 1.94, -7.506], [4.374, 10.804, -6.088], [4.335, 1.12, -6.042], [2.979, 4.087, -6.039], [5.659, 7.826, -6.063], [2.757, 9.911, -6.085], [5.922, 2.016, -6.008], [5.949, 9.778, -6.128], [2.754, 2.096, -6.022], [2.865, 6.037, -6.125], [5.866, 5.917, -6.117], [5.802, 4.873, -4.557], [2.89, 7.029, -4.557], [7.328, 10.013, -4.557], [1.364, 1.888, -4.557], [4.192, 3.996, -4.557], [4.5, 7.906, -4.557], [1.58, 3.888, -4.557], [7.111, 8.013, -4.557], [4.309, 0.045, -4.557], [4.382, 11.857, -4.557], [4.339, 10.824, -3.038], [4.352, 1.078, -3.038], [2.982, 4.062, -3.038], [5.709, 7.839, -3.038], [2.729, 9.947, -3.038], [5.962, 1.955, -3.038], [5.926, 9.839, -3.038], [2.766, 2.062, -3.038], [2.847, 5.996, -3.038], [5.844, 5.906, -3.038], [5.802, 4.873, -1.519], [2.89, 7.029, -1.519], [7.328, 10.013, -1.519], [1.364, 1.888, -1.519], [4.192, 3.996, -1.519], [4.5, 7.906, -1.519], [1.58, 3.888, -1.519], [7.111, 8.013, -1.519], [4.309, 0.045, -1.519], [4.382, 11.857, -1.519], [4.339, 10.824, 0.0], [4.352, 1.078, 0.0], [2.982, 4.062, 0.0], [5.709, 7.839, 0.0], [2.729, 9.947, 0.0], [5.962, 1.955, 0.0], [5.926, 9.839, 0.0], [2.766, 2.062, 0.0], [2.847, 5.996, 0.0], [5.844, 5.906, 0.0], [5.802, 4.873, 1.519], [2.89, 7.029, 1.519], [7.328, 10.013, 1.519], [1.364, 1.888, 1.519], [4.192, 3.996, 1.519], [4.5, 7.906, 1.519], [1.58, 3.888, 1.519], [7.111, 8.013, 1.519], [4.309, 0.045, 1.519], [4.382, 11.857, 1.519], [4.339, 10.824, 3.038], [4.352, 1.078, 3.038], [2.982, 4.062, 3.038], [5.709, 7.839, 3.038], [2.729, 9.947, 3.038], [5.962, 1.955, 3.038], [5.926, 9.839, 3.038], [2.766, 2.062, 3.038], [2.847, 5.996, 3.038], [5.844, 5.906, 3.038], [5.802, 4.873, 4.557], [2.89, 7.029, 4.557], [7.328, 10.013, 4.557], [1.364, 1.888, 4.557], [4.192, 3.996, 4.557], [4.5, 7.906, 4.557], [1.58, 3.888, 4.557], [7.111, 8.013, 4.557], [4.309, 0.045, 4.557], [4.382, 11.857, 4.557], [4.34, 10.828, 6.09], [4.363, 1.071, 6.094], [2.977, 4.07, 6.066], [5.705, 7.841, 6.072], [2.731, 9.947, 6.072], [5.978, 1.939, 6.082], [5.927, 9.844, 6.07], [2.773, 2.052, 6.072], [2.835, 6.007, 6.085], [5.855, 5.915, 6.066], [7.322, 10.026, 7.573], [1.404, 1.86, 7.596], [4.207, 4.016, 7.54], [5.817, 4.882, 7.587], [4.48, 7.904, 7.568], [2.867, 7.029, 7.623], [1.592, 3.885, 7.59], [7.099, 8.039, 7.604], [4.375, 11.823, 7.627], [4.317, 0.045, 7.621], [3.031, 4.066, 9.071], [5.654, 7.835, 9.091], [5.912, 5.94, 9.098], [6.037, 1.896, 9.115], [2.817, 2.034, 9.093], [5.845, 9.84, 9.107], [2.847, 6.018, 9.16], [2.66, 9.957, 9.158], [4.403, 1.074, 9.172], [4.261, 10.854, 9.199], [4.399, 3.976, 10.364], [7.117, 10.025, 10.537], [4.386, 7.988, 10.525], [6.008, 4.806, 10.559], [1.431, 1.892, 10.641], [1.773, 3.882, 10.608], [2.816, 7.049, 10.704], [7.058, 8.044, 10.691], [4.38, 0.008, 10.686], [4.45, 11.822, 10.738], [5.776, 2.2, 11.962], [3.586, 4.069, 12.324], [5.761, 5.543, 12.233], [2.724, 1.936, 12.216], [3.069, 6.248, 12.366], [6.307, 9.954, 12.359], [4.412, 0.909, 12.367], [5.373, 7.795, 12.419], [4.724, 11.142, 12.533], [3.5, 8.755, 13.413], [1.021, 1.86, 13.822], [8.01, 10.338, 14.059], [6.58, 4.835, 13.898], [2.935, 6.946, 14.531], [4.065, 1.44, 15.138], [4.508, 4.162, 15.242], [5.154, 11.732, 15.631], [5.892, 6.688, 15.442], [2.54, 8.876, 16.903], [4.789, 2.809, 17.357], [1.758, 3.771, 16.63], [5.437, 9.163, 16.907], [2.693, 11.783, 17.48], [4.27, 5.785, 17.795], [1.417, 6.655, 17.688], [2.801, 0.946, 17.889], [5.707, 7.785, 19.564], [1.144, 2.063, 19.438], [4.069, 2.731, 20.12], [2.802, 8.712, 19.811], [5.638, 11.066, 20.28], [1.419, 5.12, 20.272], [4.328, 5.802, 20.742], [2.735, 11.864, 20.545], [2.905, 7.18, 22.348], [4.153, 1.087, 22.598], [1.217, 1.951, 22.452], [5.897, 7.866, 22.492]]}}, {"contact_face": "(111)", "contact_strains_percent": [4.4, -0.9], "area_angstrom2": 69.1, "formula": "Ga73O84Y23", "electron_barrier_eV": 0.07, "hole_barrier_eV": 4.12, "interface_energy_J_per_m2": -1.14, "rough_electron_barriers_at_the_semiconductors_upper_and_lower_faces_from_the_field_in_its_middle_eV": [0.36, -0.22], "k_mesh": [6, 2, 1], "largest_force_eV_per_angstrom": 0.045, "relaxation_settled": true, "thickest_mixed_layer_angstrom": 3.3, "contact_atoms": 41, "contact_atoms_over_3.6_angstrom_from_the_semiconductors": 18, "structure_from_the_learned_potential": {"lattice_angstrom": [[5.808, 0.0, 0.0], [2.884, 11.902, 0.0], [-2.25, 0.337, 36.316]], "species": ["Y", "Ga", "Ga", "Y", "Ga", "Ga", "Ga", "O", "Y", "Y", "Y", "Ga", "Y", "O", "O", "O", "O", "Ga", "Ga", "Y", "O", "Y", "O", "Ga", "O", "O", "O", "O", "Ga", "Ga", "O", "Ga", "O", "O", "Ga", "Ga", "O", "O", "O", "O", "Ga", "Ga", "Ga", "Ga", "Ga", "Ga", "O", "O", "O", "O", "O", "O", "Ga", "Ga", "Ga", "Ga", "O", "O", "O", "O", "O", "O", "Ga", "Ga", "Ga", "Ga", "O", "O", "O", "O", "O", "O", "Ga", "Ga", "Ga", "Ga", "O", "O", "O", "O", "O", "O", "Ga", "Ga", "Ga", "Ga", "O", "O", "O", "O", "O", "O", "Ga", "Ga", "Ga", "Ga", "O", "O", "O", "O", "O", "O", "Ga", "Ga", "Ga", "Ga", "O", "O", "O", "O", "O", "O", "Ga", "Ga", "Ga", "Ga", "O", "O", "O", "O", "O", "O", "Ga", "Ga", "Ga", "Ga", "O", "O", "O", "O", "O", "O", "O", "Ga", "Ga", "O", "Ga", "Ga", "O", "O", "O", "O", "Ga", "O", "Y", "O", "O", "Y", "O", "O", "Ga", "O", "Y", "Y", "Y", "Ga", "Ga", "Ga", "Ga", "Ga", "Y", "Ga", "Ga", "Y", "Y", "Y", "Ga", "Ga", "Ga", "Ga", "Y", "Y", "Y", "Y", "Ga", "Ga", "Ga", "Ga", "Y", "Y"], "cartesian_positions_angstrom": [[5.636, 10.882, -16.12], [2.815, 2.376, -15.49], [4.241, 8.305, -15.617], [4.094, 5.155, -15.58], [2.585, 7.409, -13.952], [2.869, 0.315, -13.733], [1.118, 1.964, -13.45], [4.745, 4.595, -13.484], [6.927, 4.887, -13.308], [2.844, 10.944, -13.122], [5.72, 8.753, -12.911], [3.933, 6.021, -12.421], [3.991, 2.771, -12.317], [4.079, 9.622, -11.876], [2.695, 4.647, -11.721], [7.203, 9.866, -11.729], [5.104, 0.861, -11.467], [0.99, 1.702, -10.943], [5.914, 6.524, -10.89], [2.755, 8.287, -10.83], [1.863, 0.129, -10.384], [6.833, 11.442, -10.246], [3.31, 2.887, -10.018], [2.355, 4.569, -9.801], [6.31, 5.078, -9.563], [2.993, 6.29, -9.357], [6.249, 2.146, -9.145], [2.618, 10.024, -9.13], [4.182, 10.972, -9.019], [5.557, 8.028, -8.997], [5.764, 9.935, -8.86], [4.462, 2.386, -8.689], [4.202, 0.629, -7.996], [7.089, 7.946, -7.631], [2.892, 6.918, -7.65], [5.979, 4.815, -7.715], [1.787, 3.868, -7.606], [4.43, 7.934, -7.496], [1.436, 0.048, -7.503], [4.422, 3.849, -7.544], [7.279, 9.861, -7.548], [1.361, 1.951, -7.462], [4.356, 10.827, -6.042], [4.342, 1.017, -6.129], [3.035, 4.051, -6.065], [5.705, 7.769, -6.014], [2.687, 10.055, -6.145], [5.92, 1.974, -6.055], [5.938, 9.846, -6.091], [2.772, 2.045, -6.071], [2.88, 5.975, -6.1], [5.873, 5.863, -6.177], [5.802, 4.873, -4.557], [2.89, 7.029, -4.557], [7.328, 10.013, -4.557], [1.364, 1.888, -4.557], [4.192, 3.996, -4.557], [4.5, 7.906, -4.557], [1.58, 3.888, -4.557], [7.111, 8.013, -4.557], [4.309, 0.045, -4.557], [4.382, 11.857, -4.557], [4.339, 10.824, -3.038], [4.352, 1.078, -3.038], [2.982, 4.062, -3.038], [5.709, 7.839, -3.038], [2.729, 9.947, -3.038], [5.962, 1.955, -3.038], [5.926, 9.839, -3.038], [2.766, 2.062, -3.038], [2.847, 5.996, -3.038], [5.844, 5.906, -3.038], [5.802, 4.873, -1.519], [2.89, 7.029, -1.519], [7.328, 10.013, -1.519], [1.364, 1.888, -1.519], [4.192, 3.996, -1.519], [4.5, 7.906, -1.519], [1.58, 3.888, -1.519], [7.111, 8.013, -1.519], [4.309, 0.045, -1.519], [4.382, 11.857, -1.519], [4.339, 10.824, 0.0], [4.352, 1.078, 0.0], [2.982, 4.062, 0.0], [5.709, 7.839, 0.0], [2.729, 9.947, 0.0], [5.962, 1.955, 0.0], [5.926, 9.839, 0.0], [2.766, 2.062, 0.0], [2.847, 5.996, 0.0], [5.844, 5.906, 0.0], [5.802, 4.873, 1.519], [2.89, 7.029, 1.519], [7.328, 10.013, 1.519], [1.364, 1.888, 1.519], [4.192, 3.996, 1.519], [4.5, 7.906, 1.519], [1.58, 3.888, 1.519], [7.111, 8.013, 1.519], [4.309, 0.045, 1.519], [4.382, 11.857, 1.519], [4.339, 10.824, 3.038], [4.352, 1.078, 3.038], [2.982, 4.062, 3.038], [5.709, 7.839, 3.038], [2.729, 9.947, 3.038], [5.962, 1.955, 3.038], [5.926, 9.839, 3.038], [2.766, 2.062, 3.038], [2.847, 5.996, 3.038], [5.844, 5.906, 3.038], [5.802, 4.873, 4.557], [2.89, 7.029, 4.557], [7.328, 10.013, 4.557], [1.364, 1.888, 4.557], [4.192, 3.996, 4.557], [4.5, 7.906, 4.557], [1.58, 3.888, 4.557], [7.111, 8.013, 4.557], [4.309, 0.045, 4.557], [4.382, 11.857, 4.557], [4.331, 10.875, 6.127], [4.432, 1.001, 6.148], [2.966, 4.09, 6.059], [5.722, 7.814, 6.024], [2.768, 9.907, 6.073], [5.994, 1.987, 6.138], [5.89, 9.846, 6.1], [2.877, 2.071, 6.139], [2.823, 6.005, 6.08], [5.856, 5.871, 6.105], [7.169, 8.041, 7.422], [1.572, 1.877, 7.512], [7.281, 9.989, 7.468], [1.544, 3.854, 7.65], [5.76, 4.792, 7.577], [2.969, 7.112, 7.52], [4.028, 4.21, 7.682], [4.287, 11.874, 7.659], [4.628, 7.797, 7.627], [4.355, -0.051, 7.66], [3.048, 4.638, 9.308], [1.571, 1.847, 9.452], [6.089, 7.498, 9.306], [5.756, 5.342, 9.364], [2.641, 6.619, 9.304], [2.864, 11.984, 9.36], [7.65, 9.784, 9.418], [4.694, 1.97, 9.672], [3.12, 1.332, 10.618], [4.971, 9.221, 10.122], [6.094, 3.409, 10.438], [3.13, 8.475, 10.667], [6.097, 10.364, 11.511], [3.274, 3.828, 11.855], [3.154, 11.262, 12.357], [4.463, 6.094, 12.379], [6.54, 7.474, 12.63], [4.94, 1.842, 12.859], [1.944, 1.971, 13.939], [3.152, 4.881, 14.217], [4.688, 10.837, 14.225], [3.267, 8.068, 14.258], [6.118, 5.542, 14.968], [7.56, 11.589, 15.013], [4.722, 2.842, 15.203], [6.215, 8.774, 14.952], [3.158, 1.716, 16.989], [4.696, 7.615, 16.868], [4.775, 10.753, 17.114], [3.299, 4.82, 17.167], [6.162, 2.57, 17.829], [7.62, 8.53, 17.677], [7.574, 11.752, 17.911], [6.237, 5.728, 17.963], [6.244, 10.576, 19.851], [4.738, 4.628, 19.857], [4.807, 7.79, 19.86], [3.407, 1.792, 20.19]]}, "structure_relaxed_in_r2scan": {"lattice_angstrom": [[5.808, 0.0, 0.0], [2.884, 11.902, 0.0], [-2.123, 0.218, 36.366]], "species": ["Y", "Ga", "Ga", "Y", "Ga", "Ga", "Ga", "O", "Y", "Y", "Y", "Ga", "Y", "O", "O", "O", "O", "Ga", "Ga", "Y", "O", "Y", "O", "Ga", "O", "O", "O", "O", "Ga", "Ga", "O", "Ga", "O", "O", "Ga", "Ga", "O", "O", "O", "O", "Ga", "Ga", "Ga", "Ga", "Ga", "Ga", "O", "O", "O", "O", "O", "O", "Ga", "Ga", "Ga", "Ga", "O", "O", "O", "O", "O", "O", "Ga", "Ga", "Ga", "Ga", "O", "O", "O", "O", "O", "O", "Ga", "Ga", "Ga", "Ga", "O", "O", "O", "O", "O", "O", "Ga", "Ga", "Ga", "Ga", "O", "O", "O", "O", "O", "O", "Ga", "Ga", "Ga", "Ga", "O", "O", "O", "O", "O", "O", "Ga", "Ga", "Ga", "Ga", "O", "O", "O", "O", "O", "O", "Ga", "Ga", "Ga", "Ga", "O", "O", "O", "O", "O", "O", "Ga", "Ga", "Ga", "Ga", "O", "O", "O", "O", "O", "O", "O", "Ga", "Ga", "O", "Ga", "Ga", "O", "O", "O", "O", "Ga", "O", "Y", "O", "O", "Y", "O", "O", "Ga", "O", "Y", "Y", "Y", "Ga", "Ga", "Ga", "Ga", "Ga", "Y", "Ga", "Ga", "Y", "Y", "Y", "Ga", "Ga", "Ga", "Ga", "Y", "Y", "Y", "Y", "Ga", "Ga", "Ga", "Ga", "Y", "Y"], "cartesian_positions_angstrom": [[5.534, 11.063, -16.08], [2.741, 2.503, -15.467], [4.2, 8.434, -15.674], [4.092, 5.221, -15.58], [2.575, 7.501, -13.946], [2.889, 0.253, -13.564], [1.079, 1.878, -13.609], [4.836, 4.701, -13.542], [7.007, 4.848, -13.436], [2.822, 10.952, -13.178], [5.666, 8.835, -12.964], [3.986, 6.06, -12.44], [4.067, 2.747, -12.41], [4.094, 9.662, -11.804], [2.746, 4.676, -11.823], [7.163, 9.856, -11.711], [5.148, 0.922, -11.396], [1.004, 1.805, -10.969], [5.954, 6.528, -10.904], [2.723, 8.319, -10.878], [1.889, 0.227, -10.342], [6.83, 11.476, -10.301], [3.361, 2.982, -10.048], [2.364, 4.608, -9.953], [6.343, 5.085, -9.55], [2.99, 6.289, -9.376], [6.261, 2.173, -9.095], [2.614, 10.065, -9.127], [4.183, 11.016, -9.051], [5.553, 8.054, -9.036], [5.763, 9.966, -8.849], [4.473, 2.432, -8.723], [4.171, 0.68, -8.0], [7.094, 7.959, -7.623], [2.89, 6.909, -7.676], [6.0, 4.821, -7.72], [1.762, 3.852, -7.504], [4.432, 7.921, -7.508], [1.409, 0.046, -7.488], [4.442, 3.852, -7.503], [7.285, 9.876, -7.567], [1.337, 1.953, -7.442], [4.349, 10.826, -6.055], [4.328, 1.025, -6.151], [3.052, 4.052, -6.092], [5.696, 7.771, -6.05], [2.684, 10.036, -6.122], [5.912, 1.947, -6.008], [5.936, 9.846, -6.068], [2.76, 2.032, -6.021], [2.89, 5.988, -6.094], [5.873, 5.87, -6.156], [5.802, 4.873, -4.557], [2.89, 7.029, -4.557], [7.328, 10.013, -4.557], [1.364, 1.888, -4.557], [4.192, 3.996, -4.557], [4.5, 7.906, -4.557], [1.58, 3.888, -4.557], [7.111, 8.013, -4.557], [4.309, 0.045, -4.557], [4.382, 11.857, -4.557], [4.339, 10.824, -3.038], [4.352, 1.078, -3.038], [2.982, 4.062, -3.038], [5.709, 7.839, -3.038], [2.729, 9.947, -3.038], [5.962, 1.955, -3.038], [5.926, 9.839, -3.038], [2.766, 2.062, -3.038], [2.847, 5.996, -3.038], [5.844, 5.906, -3.038], [5.802, 4.873, -1.519], [2.89, 7.029, -1.519], [7.328, 10.013, -1.519], [1.364, 1.888, -1.519], [4.192, 3.996, -1.519], [4.5, 7.906, -1.519], [1.58, 3.888, -1.519], [7.111, 8.013, -1.519], [4.309, 0.045, -1.519], [4.382, 11.857, -1.519], [4.339, 10.824, 0.0], [4.352, 1.078, 0.0], [2.982, 4.062, 0.0], [5.709, 7.839, 0.0], [2.729, 9.947, 0.0], [5.962, 1.955, 0.0], [5.926, 9.839, 0.0], [2.766, 2.062, 0.0], [2.847, 5.996, 0.0], [5.844, 5.906, 0.0], [5.802, 4.873, 1.519], [2.89, 7.029, 1.519], [7.328, 10.013, 1.519], [1.364, 1.888, 1.519], [4.192, 3.996, 1.519], [4.5, 7.906, 1.519], [1.58, 3.888, 1.519], [7.111, 8.013, 1.519], [4.309, 0.045, 1.519], [4.382, 11.857, 1.519], [4.339, 10.824, 3.038], [4.352, 1.078, 3.038], [2.982, 4.062, 3.038], [5.709, 7.839, 3.038], [2.729, 9.947, 3.038], [5.962, 1.955, 3.038], [5.926, 9.839, 3.038], [2.766, 2.062, 3.038], [2.847, 5.996, 3.038], [5.844, 5.906, 3.038], [5.802, 4.873, 4.557], [2.89, 7.029, 4.557], [7.328, 10.013, 4.557], [1.364, 1.888, 4.557], [4.192, 3.996, 4.557], [4.5, 7.906, 4.557], [1.58, 3.888, 4.557], [7.111, 8.013, 4.557], [4.309, 0.045, 4.557], [4.382, 11.857, 4.557], [4.341, 10.88, 6.143], [4.413, 0.997, 6.161], [2.91, 4.104, 6.111], [5.715, 7.822, 6.058], [2.776, 9.914, 6.05], [5.985, 1.937, 6.086], [5.907, 9.855, 6.084], [2.86, 2.059, 6.101], [2.816, 6.025, 6.076], [5.832, 5.885, 6.084], [7.168, 8.035, 7.419], [1.558, 1.896, 7.496], [7.315, 9.989, 7.482], [1.441, 3.82, 7.49], [5.696, 4.748, 7.532], [2.972, 7.109, 7.549], [3.96, 4.235, 7.694], [4.295, 11.891, 7.647], [4.63, 7.806, 7.636], [4.366, -0.051, 7.654], [3.445, 4.829, 9.56], [1.682, 1.873, 9.411], [6.13, 7.478, 9.353], [5.602, 5.319, 9.332], [2.667, 6.674, 9.347], [2.896, 12.021, 9.381], [7.745, 9.798, 9.36], [4.842, 2.058, 9.654], [3.23, 1.346, 10.532], [5.078, 9.153, 10.2], [6.271, 3.433, 10.476], [3.168, 8.572, 10.749], [6.121, 10.432, 11.558], [3.379, 3.762, 11.941], [3.236, 11.262, 12.337], [4.541, 6.084, 12.352], [6.576, 7.501, 12.688], [5.006, 1.732, 12.854], [2.008, 1.882, 13.952], [3.185, 4.884, 14.223], [4.704, 10.773, 14.256], [3.328, 7.996, 14.309], [6.165, 5.504, 14.952], [7.608, 11.515, 15.008], [4.762, 2.811, 15.179], [6.257, 8.715, 15.01], [3.226, 1.704, 16.994], [4.772, 7.609, 16.898], [4.792, 10.771, 17.142], [3.369, 4.834, 17.157], [6.216, 2.559, 17.812], [7.662, 8.533, 17.696], [7.653, 11.701, 17.912], [6.323, 5.683, 17.962], [6.293, 10.574, 19.838], [4.831, 4.645, 19.814], [4.902, 7.75, 19.887], [3.438, 1.759, 20.125]]}}], "notes_on_the_results": {"notes": ["in cells 1 and 2 one or more of the contact's atoms have at least four O neighbours, as in their oxide, which the mixed layer's thickness can miss; the barrier is that of this reacted interface", "at electron barriers under 0.31 eV the Fermi level is inside r²SCAN's own conduction band, whose electrons may hold the barrier up", "in all of its cells the two crystals have mixed, so the interface isn't abrupt: the barrier there is that of the mixed layer found, and not of the contact's own crystal and face, and the interface energy includes the heat of that reaction, as far as this thin cell and short search let it go", "the search could add or remove atoms at the chemical potentials given, as if from a reservoir, and the interface energy includes what that gained; had the two crystals been their only source, with pure elements left over, the same cells would give −0.79 J/m², or less if those elements reacted in turn", "the valence edge is the highest level on the k-mesh, without spin–orbit coupling, so the gap and the hole barrier may be a little over this method's converged values"]}, "run_times": ["structure search with the learned potential PET-MAD, 2 runs (180 to 200 atoms): 994 to 1,001 s each on 16 vCPUs (AMD EPYC).", "r²SCAN relaxation, 2 runs (180 to 200 atoms): 481 to 1,463 s each on 16 vCPUs (Intel Xeon).", "r²SCAN single point (200 atoms): 765 s on 16 vCPUs (AMD EPYC).", "r²SCAN single point (180 atoms): 217 s on 16 vCPUs (AMD EPYC)."]}